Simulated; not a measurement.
{"material": "Cmcm NbB(001) on Fm-3m YSb(100)", "family": "joints between two conductors", "design": {"substrate": "YSb", "film": "NbB", "fit": 1}, "method": "One abrupt interface between two stoichiometric slabs in vacuum, at 0 K, with the film strained to the substrate. Indices are on the axes of each space group's standard setting. Each crystal was relaxed beforehand in r²SCAN+rVV10 in VASP. The learned potential PET-MAD ranked its faces and endings, and with D3 chose the arrangement, and but for magnetic metals and some other magnets set the film's thinning and inner displacements and each slab's far face, which DFT holds as they are. r²SCAN+rVV10 in our DFT code (PAW, 480 eV, dipole correction) relaxed up to 6 Å on each side of the interface, and the same atoms of each slab alone, for up to three pairs of endings. The values are those of the pair with the highest work of separation less the cost of its two cuts, which is the potential's less what the bare slabs gain in DFT.", "check_against_measurements": {"summary": "The works were compared with published values for 30 pairs. The 6 pairs of solid elements, whose values rest on estimated surface energies, were 0.27 J/m² off (root mean square), but the 24 of a metal on a carbide, nitride or boride, mostly measured as liquid drops and then raised by 28% (the median by which the solid metals' calculated surface energies exceed their liquids' measured surface tensions), were 1.3 J/m² too high on average, and their differences hardly beat predicting none (1.15 against 1.26 J/m²). The work functions of 41 faces, nearly all of elements, were 0.31 eV off, and 0.11 eV too low on average. Works between other compounds, and the distance, are unchecked. About a fifth of the library was added after this comparison: most of its magnets, ordered alloys and semimetals, every crystal of over 24 atoms, and those with Pr, Nd or a noble gas.", "properties": {"work of separation": {"bar": "missed, with an error in a change of 1.18 J/m², against a bar of 0.45 and 1.44 for predicting no change", "least_change_taken_as_resolved": "1.45 J/m²"}, "contact potential": {"bar": "missed, with an error in a change of 0.41 eV, against a bar of 0.30 and 0.82 for predicting no change", "least_change_taken_as_resolved": "0.45 eV"}}}, "warnings": ["Nothing tests how far the two crystals would react in time, or whether this interface could be grown. Other faces, endings or oxygen contents can give very different values."], "caution": "Some of these results are doubtful; see the notes after them.", "substrate": {"formula": "YSb", "space_group": "Fm-3m", "lattice_lengths_A": [6.192, 6.192, 6.192], "face": "(100)", "cells_in_the_ending": 1, "outer_planes_before_relaxing": "YSb, YSb at 3.1 Å", "on_the_relaxed_bare_face": "each element's outermost atom lies at a depth of 0.0 Å for Sb and 0.2 Å for Y", "bare_work_function_eV": 4.08}, "film": {"formula": "NbB", "space_group": "Cmcm", "lattice_lengths_A": [3.292, 8.725, 3.164], "face": "(001)", "cells_in_the_ending": 1, "outer_planes_before_relaxing": "NbB, NbB at 1.6 Å", "on_the_relaxed_bare_face": "each element's outermost atom lies at a depth of 0.0 Å for Nb and 0.1 Å for B", "note": "The lattice lengths are the unstrained crystal's, and the bare levels the strained film's.", "bare_work_function_eV": 3.48}, "fit": "8 cells of NbB(001) on 6 of YSb(100), with [010] along [011], in 115.0 Å² and 176 atoms; the film is strained by +0.4% and −0.2% in the plane and +0.1% along its normal", "values": {"work_of_separation_J_per_m2": 2.27, "shortest_distance_across_A": 2.62, "contact_potential_eV": -0.6}, "standard_errors": {}, "definitions": {"work_of_separation_J_per_m2": "The energy to part the interface into two relaxed slabs, with the film still strained.", "shortest_distance_across_A": "The shortest distance between an atom of the substrate and one of the film.", "contact_potential_eV": "The film's work function less the substrate's, on the bare faces that join."}, "search": ["the learned potential PET-MAD, with D3's dispersion, relaxed 32 placings, and has a work of separation of 2.67 J/m² for this one", "YSb ends, before relaxing and in one cell of its face, in YSb, YSb at 3.1 Å", "NbB ends, before relaxing and in one cell of its face, in NbB, NbB at 1.6 Å"], "other_endings": [], "bonding": "shortest distance across 2.62 Å (B–Y, the film's atom first); contacts within 1.17 times their covalent radii and 0.7 Å of both atoms' shortest: B–Y 7.0 per nm² at 2.62–3.16 Å, Nb–Sb 7.8 per nm² at 2.74–3.29 Å, Nb–Y 2.6 per nm² at 3.12–3.28 Å", "structure": {"cell_A": [[8.757, 0.0, 0.0], [0.0, 13.136, 0.0], [0.0, 0.0, 36.0]], "symbols": "Y Sb Y Sb Y Sb Y Sb Y Sb Y Sb Y Sb Y Sb Y Sb Y Sb Y Sb Y Sb Y Sb Y Sb Y Sb Y Sb Y Sb Y Sb Y Sb Y Sb Y Sb Y Sb Y Sb Y Sb Nb B Nb B Nb B Nb B Nb B Nb B Nb B Nb B Nb B Nb B Nb B Nb B Nb B Nb B Nb B Nb B Nb B Nb B Nb B Nb B Nb B Nb B Nb B Nb B Nb B Nb B Nb B Nb B Nb B Nb B Nb B Nb B Nb B Nb B Nb B Nb B Nb B Nb B Nb B Nb B Nb B Nb B Nb B Nb B Nb B Nb B Nb B Nb B Nb B Nb B Nb B Nb B Nb B Nb B Nb B Nb B Nb B Nb B Nb B Nb B Nb B Nb B Nb B Nb B", "substrate_atoms": 48, "positions_from_the_learned_potential_A": [[2.19, 2.2, 6.79], [8.75, 0.01, 6.54], [0.0, 0.01, 9.7], [2.19, 2.2, 9.78], [2.22, 2.19, 12.85], [0.0, 0.01, 12.83], [8.67, 0.03, 16.0], [2.13, 2.24, 15.96], [2.19, 6.58, 6.79], [8.75, 4.39, 6.54], [0.0, 4.38, 9.7], [2.19, 6.57, 9.78], [2.19, 6.56, 12.8], [8.76, 4.38, 12.82], [8.57, 4.36, 15.95], [2.15, 6.35, 15.83], [2.19, 10.96, 6.79], [8.75, 8.77, 6.54], [0.0, 8.76, 9.7], [2.19, 10.95, 9.78], [2.18, 10.94, 12.76], [0.0, 8.75, 12.88], [0.21, 8.76, 16.24], [2.15, 11.09, 15.71], [6.56, 2.2, 6.79], [4.38, 0.01, 6.54], [4.38, 0.01, 9.7], [6.57, 2.2, 9.78], [6.56, 2.2, 12.73], [4.38, 13.13, 12.86], [4.43, 13.12, 16.11], [6.52, 2.14, 15.64], [6.56, 6.58, 6.79], [4.38, 4.39, 6.54], [4.38, 4.38, 9.7], [6.57, 6.57, 9.78], [6.57, 6.58, 12.84], [4.38, 4.39, 12.87], [4.53, 4.38, 16.2], [6.52, 6.79, 15.92], [6.56, 10.96, 6.79], [4.38, 8.77, 6.54], [4.38, 8.76, 9.7], [6.57, 10.95, 9.78], [6.58, 10.95, 12.85], [4.38, 8.76, 12.81], [4.15, 8.77, 15.92], [6.52, 10.81, 15.96], [4.81, 3.97, 29.46], [7.59, 3.97, 29.38], [6.71, 2.33, 27.95], [4.16, 2.33, 27.88], [4.9, 3.97, 26.33], [7.49, 3.97, 26.31], [6.72, 2.33, 24.74], [4.13, 2.33, 24.74], [4.9, 3.97, 23.15], [7.49, 3.97, 23.16], [6.72, 2.33, 21.56], [4.12, 2.33, 21.58], [4.9, 3.96, 19.92], [7.47, 3.97, 20.0], [6.78, 2.32, 18.38], [4.07, 2.35, 18.52], [0.44, 5.61, 29.46], [3.21, 5.61, 29.38], [2.33, 3.97, 27.95], [8.54, 3.97, 27.88], [0.52, 5.61, 26.33], [3.11, 5.61, 26.31], [2.35, 3.97, 24.74], [8.51, 3.97, 24.74], [0.52, 5.61, 23.16], [3.11, 5.61, 23.16], [2.34, 3.97, 21.57], [8.51, 3.97, 21.58], [0.52, 5.63, 19.95], [3.08, 5.6, 20.01], [2.33, 3.98, 18.36], [8.43, 3.98, 18.53], [4.81, 7.25, 29.46], [7.59, 7.25, 29.38], [6.71, 5.61, 27.95], [4.16, 5.61, 27.88], [4.9, 7.25, 26.33], [7.49, 7.25, 26.31], [6.72, 5.61, 24.74], [4.13, 5.62, 24.74], [4.9, 7.26, 23.16], [7.49, 7.26, 23.16], [6.72, 5.61, 21.58], [4.12, 5.61, 21.59], [4.9, 7.25, 19.96], [7.46, 7.28, 20.01], [6.76, 5.64, 18.46], [4.07, 5.59, 18.56], [0.44, 8.9, 29.46], [3.21, 8.9, 29.38], [2.33, 7.25, 27.95], [8.54, 7.25, 27.88], [0.52, 8.9, 26.33], [3.11, 8.9, 26.31], [2.35, 7.25, 24.74], [8.51, 7.26, 24.74], [0.52, 8.9, 23.16], [3.11, 8.9, 23.16], [2.34, 7.25, 21.57], [8.5, 7.26, 21.59], [0.53, 8.9, 19.93], [3.09, 8.9, 20.0], [2.39, 7.24, 18.44], [8.45, 7.29, 18.56], [4.81, 10.54, 29.46], [7.59, 10.54, 29.38], [6.71, 8.89, 27.95], [4.16, 8.9, 27.88], [4.9, 10.54, 26.33], [7.49, 10.54, 26.31], [6.72, 8.9, 24.74], [4.13, 8.9, 24.74], [4.9, 10.54, 23.16], [7.49, 10.54, 23.16], [6.72, 8.9, 21.57], [4.13, 8.9, 21.58], [4.9, 10.54, 19.95], [7.46, 10.51, 20.0], [6.71, 8.88, 18.33], [4.06, 8.89, 18.52], [0.44, 12.18, 29.46], [3.21, 12.18, 29.38], [2.33, 10.54, 27.95], [8.54, 10.54, 27.88], [0.52, 12.18, 26.33], [3.11, 12.18, 26.31], [2.35, 10.54, 24.74], [8.51, 10.54, 24.74], [0.52, 12.18, 23.16], [3.11, 12.18, 23.16], [2.34, 10.54, 21.57], [8.5, 10.54, 21.58], [0.52, 12.16, 19.93], [3.08, 12.19, 20.01], [2.4, 10.55, 18.4], [8.45, 10.49, 18.54], [4.81, 0.69, 29.46], [7.59, 0.69, 29.38], [6.71, 12.18, 27.95], [4.16, 12.18, 27.88], [4.9, 0.69, 26.33], [7.49, 0.69, 26.31], [6.72, 12.18, 24.74], [4.13, 12.18, 24.74], [4.9, 0.69, 23.15], [7.49, 0.69, 23.16], [6.73, 12.18, 21.57], [4.13, 12.18, 21.58], [4.9, 0.71, 19.92], [7.46, 0.68, 20.0], [6.74, 12.14, 18.45], [4.06, 12.2, 18.55], [0.44, 2.33, 29.46], [3.21, 2.33, 29.38], [2.33, 0.68, 27.95], [8.54, 0.69, 27.88], [0.52, 2.33, 26.33], [3.11, 2.33, 26.31], [2.35, 0.69, 24.74], [8.51, 0.69, 24.74], [0.52, 2.33, 23.15], [3.11, 2.33, 23.16], [2.35, 0.69, 21.57], [8.5, 0.69, 21.58], [0.53, 2.33, 19.95], [3.08, 2.34, 19.99], [2.34, 0.71, 18.42], [8.43, 0.66, 18.53]], "relaxed_positions_A": [[2.19, 2.2, 6.79], [8.75, 0.01, 6.54], [0.0, 0.01, 9.7], [2.19, 2.2, 9.78], [2.22, 2.2, 12.85], [0.0, 0.01, 12.85], [8.75, 0.05, 16.02], [2.22, 2.23, 16.01], [2.19, 6.58, 6.79], [8.75, 4.39, 6.54], [0.0, 4.38, 9.7], [2.19, 6.57, 9.78], [2.19, 6.56, 12.8], [8.76, 4.38, 12.84], [8.69, 4.35, 15.98], [2.21, 6.44, 15.82], [2.19, 10.96, 6.79], [8.75, 8.77, 6.54], [0.0, 8.76, 9.7], [2.19, 10.95, 9.78], [2.18, 10.96, 12.77], [0.01, 8.76, 12.88], [0.22, 8.77, 16.24], [2.2, 11.02, 15.72], [6.56, 2.2, 6.79], [4.38, 0.01, 6.54], [4.38, 0.01, 9.7], [6.57, 2.2, 9.78], [6.56, 2.19, 12.76], [4.39, 13.13, 12.86], [4.44, 13.08, 16.08], [6.56, 2.17, 15.69], [6.56, 6.58, 6.79], [4.38, 4.39, 6.54], [4.38, 4.38, 9.7], [6.57, 6.57, 9.78], [6.58, 6.59, 12.84], [4.39, 4.39, 12.87], [4.54, 4.4, 16.19], [6.6, 6.73, 15.92], [6.56, 10.96, 6.79], [4.38, 8.77, 6.54], [4.38, 8.76, 9.7], [6.57, 10.95, 9.78], [6.59, 10.93, 12.85], [4.37, 8.76, 12.83], [4.29, 8.77, 15.95], [6.6, 10.85, 15.98], [4.79, 3.97, 29.49], [7.57, 3.97, 29.41], [6.69, 2.33, 27.98], [4.14, 2.33, 27.91], [4.87, 3.97, 26.36], [7.46, 3.97, 26.34], [6.7, 2.33, 24.77], [4.1, 2.33, 24.77], [4.87, 3.97, 23.19], [7.47, 3.97, 23.19], [6.71, 2.33, 21.6], [4.11, 2.33, 21.62], [4.89, 3.96, 19.98], [7.44, 3.98, 20.04], [6.79, 2.33, 18.42], [4.09, 2.36, 18.56], [0.41, 5.61, 29.49], [3.19, 5.61, 29.41], [2.31, 3.97, 27.98], [8.51, 3.97, 27.91], [0.49, 5.62, 26.36], [3.09, 5.61, 26.34], [2.32, 3.97, 24.77], [8.48, 3.98, 24.77], [0.49, 5.62, 23.19], [3.09, 5.62, 23.19], [2.34, 3.98, 21.61], [8.49, 3.97, 21.62], [0.51, 5.63, 19.99], [3.08, 5.6, 20.04], [2.34, 3.95, 18.44], [8.42, 4.0, 18.56], [4.79, 7.26, 29.49], [7.57, 7.26, 29.41], [6.69, 5.61, 27.98], [4.14, 5.61, 27.91], [4.87, 7.26, 26.36], [7.46, 7.26, 26.34], [6.7, 5.61, 24.77], [4.1, 5.62, 24.77], [4.87, 7.26, 23.19], [7.47, 7.26, 23.19], [6.72, 5.62, 21.61], [4.11, 5.62, 21.62], [4.89, 7.26, 20.0], [7.46, 7.28, 20.03], [6.75, 5.66, 18.5], [4.09, 5.57, 18.59], [0.41, 8.9, 29.49], [3.19, 8.9, 29.41], [2.31, 7.26, 27.98], [8.51, 7.26, 27.91], [0.49, 8.9, 26.36], [3.09, 8.9, 26.34], [2.32, 7.26, 24.77], [8.48, 7.26, 24.77], [0.49, 8.9, 23.19], [3.09, 8.9, 23.19], [2.34, 7.26, 21.6], [8.49, 7.26, 21.62], [0.52, 8.9, 19.98], [3.06, 8.9, 20.03], [2.39, 7.23, 18.47], [8.49, 7.31, 18.58], [4.79, 10.54, 29.49], [7.57, 10.54, 29.41], [6.69, 8.9, 27.98], [4.14, 8.9, 27.91], [4.87, 10.54, 26.36], [7.46, 10.54, 26.34], [6.7, 8.9, 24.77], [4.1, 8.9, 24.77], [4.87, 10.54, 23.19], [7.47, 10.54, 23.19], [6.72, 8.9, 21.6], [4.12, 8.9, 21.61], [4.88, 10.54, 19.99], [7.46, 10.52, 20.03], [6.72, 8.9, 18.39], [4.05, 8.89, 18.55], [0.41, 12.18, 29.49], [3.19, 12.18, 29.41], [2.31, 10.54, 27.98], [8.51, 10.54, 27.91], [0.49, 12.18, 26.36], [3.09, 12.18, 26.34], [2.32, 10.54, 24.77], [8.48, 10.54, 24.77], [0.49, 12.18, 23.19], [3.09, 12.18, 23.19], [2.34, 10.54, 21.6], [8.49, 10.54, 21.62], [0.51, 12.17, 19.98], [3.07, 12.2, 20.05], [2.4, 10.56, 18.43], [8.49, 10.49, 18.56], [4.79, 0.69, 29.49], [7.57, 0.69, 29.41], [6.69, 12.18, 27.98], [4.14, 12.18, 27.91], [4.87, 0.69, 26.36], [7.46, 0.69, 26.34], [6.7, 12.18, 24.77], [4.1, 12.19, 24.77], [4.87, 0.69, 23.18], [7.47, 0.69, 23.19], [6.72, 12.18, 21.61], [4.11, 12.18, 21.62], [4.88, 0.71, 19.97], [7.44, 0.68, 20.04], [6.74, 12.14, 18.5], [4.06, 12.22, 18.58], [0.41, 2.33, 29.49], [3.19, 2.33, 29.41], [2.31, 0.69, 27.98], [8.51, 0.69, 27.91], [0.49, 2.33, 26.36], [3.09, 2.33, 26.34], [2.32, 0.69, 24.77], [8.48, 0.69, 24.77], [0.49, 2.33, 23.19], [3.1, 2.33, 23.2], [2.34, 0.69, 21.61], [8.49, 0.69, 21.62], [0.51, 2.34, 20.0], [3.08, 2.34, 20.04], [2.35, 0.73, 18.49], [8.43, 0.66, 18.57]], "largest_force_eV_per_A": 0.029}, "notes_on_the_results": {"warnings": ["YSb has few states at its Fermi level, which its faces, strain or doping can therefore move, and it's calculated without spin–orbit coupling."]}, "run_times": ["structure search with the learned potential PET-MAD and D3 (176 atoms): 203 s on 16 vCPUs (AMD EPYC).", "r²SCAN+rVV10 relaxation of a slab in our DFT code, 3 runs (48 to 176 atoms): 72 to 536 s each on 16 vCPUs (Intel Xeon).", "r²SCAN+rVV10 single point of a slab in our DFT code, 2 runs (128 to 176 atoms): 71 to 351 s each on 60 vCPUs (AMD EPYC, Intel Xeon).", "r²SCAN+rVV10 single point of a slab in our DFT code (48 atoms): 161 s on 16 vCPUs (Intel Xeon)."]}